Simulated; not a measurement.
{"formula": "Ba2Rh2Zn", "space_group": "Immm", "property": "orbital make-up of the electronic states", "method": {"name": "r²SCAN, with Löwdin's projections of the states", "program": "our DFT code", "known_error": "In our tests on 61 crystals, our DFT code and VASP agreed within 0.05 eV on a centre and 1 point on a share nine times in ten, but another choice of orbitals often changes a share by 10 to 60% of itself, and typically moves a centre by 0.1 eV, or by 0.3 for an early metal's d and 0.7 for a metal's p."}, "notes": ["Our DFT code projects the states on free atoms' orbitals, made orthogonal by Löwdin's method, and our own script averages over energy, so counts and shares are approximate.", "A shell's centre is the mean energy of the middle 80% of its filled states, over all its element's atoms, and its marks are the means around their 10% and 90% points. Its count includes its share of the bonds, so a formally empty shell has one too.", "In our tests against measurement (in arXiv:1505.05245 and arXiv:2007.11150), r²SCAN put the d states of Zn and Cd 1.6 to 3.2 eV too high.", "Energies are from the Fermi level, and states are counted down to −12 eV, or −17 for Ba 5p and Zn 3d. A shell may have gaps between its marks, so its centre is a mean and needn't be a level. Weight in a distant band can pull a mark far out, and the centre too.", "Densities of states are of both spins, and are converged to about 5%, except beside narrow peaks and in dips. Those at the Fermi level are averaged over about 0.1 eV, so beside a steep edge they take in its tail.", "The rest of the states lies in shells that aren't named, such as most elements' outer s, or in no orbital, as between the atoms. Most metals' empty p shells aren't projected on, so their neighbours' counts and shares take in part of that weight.", "The empty d shell of Ba is projected on for the shares, and not for the counts.", "The d shell of Ba is wide enough to take in part of the neighbours' states, so its weight at the Fermi level can be too high.", "These states are calculated without spin–orbit coupling, which would split Ba 5p."], "values": {"filled_shells": {"Ba 5p": {"electrons_per_atom": 5.9, "centre_eV": -13.57, "lower_mark_eV": -14.1, "upper_mark_eV": -13.1}, "Rh 4d": {"electrons_per_atom": 8.9, "centre_eV": -1.67, "lower_mark_eV": -2.7, "upper_mark_eV": -0.8}, "Zn 3d": {"electrons_per_atom": 10.0, "centre_eV": -7.1, "lower_mark_eV": -7.2, "upper_mark_eV": -7.0}}, "states_at_the_fermi_level_per_eV_per_atom": 0.37, "mean_states_per_eV_per_atom_in_ranges_from_the_fermi_level": {"−1.5 to 0 eV": 1.25, "−0.3 to 0 eV": 0.33, "0 to 0.3 eV": 0.37, "0 to 1.5 eV": 0.57}, "shares_at_the_fermi_level_percent": {"Ba 5d": 33, "Rh 4d": 31, "Zn 3d": 1, "the rest": 35}, "states_at_the_fermi_level_per_eV_per_atom_of_its_element": {"Ba 5d": 0.3, "Rh 4d": 0.29, "Zn 3d": 0.012}}, "structure": {"cell": {"a": 4.222, "b": 6.101, "c": 9.578}, "sites": [["Ba", "4i", 0, 0, 0.3079], ["Rh", "4g", 0, 0.2339, 0], ["Zn", "2b", 0, 0.5, 0.5]], "relaxed_in": "r²SCAN", "starting_structure": "a calculated one from the Open Quantum Materials Database"}, "ground_state": {"method": "r²SCAN", "program": "our DFT code", "energy_above_hull_meV_per_atom": 18, "magnetic_order": "none"}, "notes_on_the_results": {"notes": ["Within 1.5 eV of the Fermi level the density of states, per eV and atom and averaged over about 0.1 eV, is highest (2.86) at the lower end of that range. Within 1.5 eV of the Fermi level it is lowest (0.33) at −0.25 eV.", "The remaining notes are on the crystal's structure and ground state.", "The crystal lies 18 meV per atom above another structure of this formula, one from Alexandria in space group R-3m."]}, "run_times": {"this_property": ["Our DFT code, r²SCAN single point with density of states, 2 runs (5 atoms, 9×9×9 k-mesh, 17×17×17 k-mesh for the density of states): 20 to 26 s each on 16 vCPUs.", "Of these, the runs added for the analysis of the shells (methods run: r²SCAN) used 6.9 vCPU-minutes.", "Of these, the runs added for the analysis of the Fermi level (methods run: r²SCAN) used 5.3 vCPU-minutes.", "A calculation may also rest on runs that weren't added for it."]}}